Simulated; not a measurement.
{"formula": "BiZrNbO6", "space_group": "P-31c", "property": "refractive index and optical absorption", "method": {"name": "r²SCAN with spin–orbit coupling, by independent particles, with the shift that would give HSE06's gap without the coupling, and without excitons, local fields or phonons", "program": "dft", "known_error": "In our tests it missed 15 measured gaps of compounds of Tl, Pb or Bi by 0.4 eV on average, mostly too low, and eight refractive indices were 4% too high."}, "notes": ["Each transition is smeared by 0.1 eV, which limits how well an onset is placed.", "The onsets share the error of HSE06's gap. In our tests on 25 oxides of early transition metals to which it gave 2 to 4 eV, HSE06 missed the measured gap, mostly an edge of absorption, by 0.4 eV on average, and was usually too wide.", "The remaining notes are on the crystal's structure and ground state.", "With spin–orbit coupling a gap in r²SCAN is usually too narrow, so it needn't be nearer the real one than the gap without."], "values": {"refractive_index_at_long_wavelengths": 2.33, "electronic_permittivity": 5.44, "refractive_index_at_589_nm": 2.45, "refractive_index_at_589_nm_by_polarisation": {"across c": 2.47, "along c": 2.41}, "birefringence_at_long_wavelengths": 0.068, "birefringence_at_589_nm": 0.061, "abbe_number": 15, "onset_of_direct_absorption_at_1_per_μm_eV": 3.1, "onset_above_band_gap_eV": 0.39, "onset_of_direct_absorption_at_10_per_μm_eV": 3.84, "direct_absorption_at_589_nm_per_μm": 0, "efficiency_of_an_ideal_solar_cell_0.5_μm_thick_by_direct_absorption_percent": 3.3}, "structure": {"cell": {"a": 5.42, "c": 9.764}, "sites": [["Bi", "2b", 0, 0, 0], ["Zr", "2c", "1/3", "2/3", 0.25], ["Nb", "2d", "2/3", "1/3", 0.25], ["O", "12i", 0.0141, 0.3699, 0.6389]], "relaxed_in": "r²SCAN", "starting_structure": "a calculated one from the Alexandria database"}, "ground_state": {"method": "r²SCAN", "program": "dft", "energy_above_hull_meV_per_atom": 77, "magnetic_order": "none"}, "notes_on_the_results": {"notes": ["Every transition is moved up by 0.75 eV, which without the coupling would make the least direct gap 3.50 eV, as in HSE06. The coupling narrows r²SCAN's least direct gap by 0.54 eV, to 2.21 eV, which the shift makes 2.96 eV. It narrows r²SCAN's band gap by 0.29 eV, and the same change turns the 3.00 eV in HSE06 into 2.72 eV.", "Some polarisation reaches 1 per μm at 3.07 eV, and at 3.23 eV all of them do, a spread of 0.16 eV. By axis, it is first reached at 3.07 eV across c and 3.23 eV along c.", "Up to 10 eV, the mean ε₂, smoothed, has peaks of 4.9 at 4.1 eV, 6.6 at 5.7 eV and 6.1 at 7.4 eV.", "Sunlight (AM1.5G) offers 3.8 mA/cm² above the band gap of 2.72 eV, of which a film 500 nm thick on a mirror, with no reflection at its front, absorbs 1.5 by direct transitions. With only the radiative loss of a perfect absorber with that gap, a film's efficiency would be 3.3%.", "Without the coupling, by the same functional and shift, absorption would reach 1 per μm at 3.59 eV, which is 0.59 eV above its band gap of 3.00 eV; the spread between polarisations would be 0.33 eV; the index at 589 nm would be 2.38; the Abbe number would be 18.4; a film's efficiency would be 0.8%.", "The remaining notes are on the crystal's structure and ground state.", "Without spin–orbit coupling, a wide gap in r²SCAN of an oxide of Bi is typically within about 10% of the measured edge of absorption."]}, "run_times": {"this_property": ["r²SCAN single point (18 atoms, 48 k-points): 11 s on 4 vCPUs (AMD EPYC).", "HSE06 single point (18 atoms, 48 k-points): 21 s on 16 vCPUs (AMD EPYC).", "r²SCAN+SOC single point with band energies (18 atoms, 48 k-points, with a search for the band edges over many further k-points): 21 s on 16 vCPUs (AMD EPYC).", "r²SCAN+SOC single point with independent-particle optics (18 atoms, 75 k-points, 4,800-point k-mesh for the optics, 148 empty bands): 41 min on 32 vCPUs (AMD EPYC).", "r²SCAN single point with independent-particle optics (18 atoms, 75 k-points, 4,800-point k-mesh for the optics, 74 empty bands): 3.0 min on 16 vCPUs (AMD EPYC).", "r²SCAN single point with independent-particle optics (18 atoms, 75 k-points, 74 empty bands): 10 min on 4 vCPUs (AMD EPYC).", "Together these used 24 vCPU-hours."]}}